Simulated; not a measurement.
{"material": "amorphous SiO₂/largely crystalline HfO₂ with an oxide layer of 75% Ta and 25% P", "family": "dipole layers between amorphous silica and largely crystalline hafnia", "design": {"dopant": "Ta", "codopant": "P", "share": 25}, "added_cations_1e14_per_cm2": {"P": 1.81, "Ta": 5.44}, "method": "Learned potentials made this structure. NEP89 quenched the two films, and PET-MAD relaxed them, and then, with every mass set to 25 u, melted the middle of the stack at 5000 K, held it at 3200 K for 4.5 ps, cooled it to 1400 K in 9 ps and then to 100 K, and relaxed it. r²SCAN at 500 eV (PAW, Γ point, dipole correction) then relaxed it for up to 12 steps, towards 0.12 eV/Å. Atoms tagged 0 stayed where the potentials put them, and those tagged 2 moved as one body. The undoped stacks' and crystalline oxides' values were calculated beforehand in the DFT code, with the same PAW files. A threshold shift is the vacuum step of a blank, which is the same stack with a layer of HfO₂, less this stack's. In trials with P alone, no chain of bonds joined the silica to the hafnia in 3 of 16 cells. The shift of such a cell is that of two separate faces with the oxide between them, and not of a bonded gate stack.", "check_against_measurements": "This method missed its check: for six elements, differences between mean shifts were 0.32 V off, where 0.25 was allowed and predicting no change gives 0.44. That supports a large change's direction, and not its size. The other quantities are unchecked.", "limits": "There is no silicon channel, gate metal or fixed charge, and the layer was put at the interface by hand. The potentials have no explicit long-range electrostatics. PET-MAD's energies favour large dipoles more than r²SCAN's do, so it probably exaggerates differences between layers. The slab's free faces can set its gap. The melt's height is fixed by an assumed volume for each oxide, which the added thickness mostly repeats.", "note": "This is one small glass. Its step scatters from glass to glass by 0.6 to 1.2 V, depending on the layer, so only the mean of many is a prediction. A state's shares are as the DFT code divides it among the atoms, and another division would give other shares.", "zero_of_the_shifts": "The blank only adds HfO₂ to HfO₂, which should shift nothing, yet its vacuum step lies 0.26 ± 0.05 V from that of the stack with no layer, for an unknown cause. So the zero of these shifts is unsure by about that much, and those from the blank were mostly more negative than the measured ones. This layer's mean shift is negative from the blank and positive from the stack with no layer, so the calculation doesn't show which way it moves a threshold.", "threshold_shift_of_all_cells_V": {"mean": -0.209, "standard_error": 0.077, "cells": 125, "mean_from_the_stack_with_no_layer": 0.042}, "r2SCAN": {"vacuum_step_hafnia_less_silica_eV": -1.478, "slab_gap_eV": 3.834, "highest_filled_state_shares": {"O": 0.94, "Si": 0.0, "Hf": 0.05, "P": 0.0, "Ta": 0.0}, "lowest_empty_state_shares": {"O": 0.33, "Si": 0.0, "Hf": 0.05, "P": 0.0, "Ta": 0.62}, "threshold_shift_V": -0.144, "largest_force_left_eV_per_angstrom": 0.113, "dopants": {"P": {"effective_coordination_number": 3.89, "oxygen_bond_angstrom": 1.54, "share_of_its_oxygens_on_Si": 0.0, "share_of_its_oxygens_on_Hf": 0.38}, "Ta": {"effective_coordination_number": 4.93, "oxygen_bond_angstrom": 1.936, "share_of_its_oxygens_on_Si": 0.12, "share_of_its_oxygens_on_Hf": 0.56}}, "Si_O_Si_bridges": 46, "oxygens_on_one_Si": 4, "O_O_bonds": 0}, "structure_from_the_learned_potentials": {"cell_angstrom": [10.5, 10.5, 30.0], "elements": "O Si O Si O O O Si Si Si Si O O O O O O O Si O O O O O O O O Si Si O O O Si Si Si Si O O O O O Si O Si Si O O Si O O O Si Si Si O O Si O O O O O O O O O O Si Si O O Si O O O O Hf O Hf O Hf O O O O O O O Hf O O O O Hf O Hf Hf Hf Hf Hf O O O O O O O O Hf Hf O O O O O O O O Hf Hf O O Hf O Hf O O Hf O Hf O Hf O O Hf O Hf O Hf Hf O Hf O O O O O O O O P O O Ta Ta Ta O O Ta Ta O O P Ta O O O O O O O O", "tags": "1110001101110111100011001101110100101100111100011110000000010000010000011221121111111212211212212211222212111121112221121222222221121121221211221111111111111111111111111111", "positions_angstrom": [[6.54, 4.274, 15.028], [3.535, 2.438, 12.126], [6.652, 2.457, 10.037], [8.991, 2.382, 6.428], [5.299, 9.043, 7.327], [9.316, 6.219, 5.342], [3.013, 1.772, 13.502], [9.122, 1.061, 11.586], [4.609, 7.704, 7.91], [2.129, 5.022, 11.37], [6.623, 2.566, 11.66], [1.772, 10.177, 10.586], [9.418, 9.768, 7.689], [10.184, 2.017, 12.416], [7.23, 5.304, 9.899], [3.032, 6.403, 11.334], [4.394, 5.13, 9.592], [3.86, 3.095, 8.215], [1.38, 1.75, 6.786], [6.755, 5.609, 5.334], [2.976, 3.96, 12.238], [4.622, 7.689, 9.544], [10.026, 8.776, 5.34], [5.055, 3.831, 6.075], [8.511, 6.261, 12.077], [8.892, 1.165, 9.972], [8.08, 2.36, 7.781], [4.481, 6.429, 10.572], [10.044, 6.362, 11.435], [0.317, 7.78, 11.83], [10.437, 7.407, 7.539], [7.665, 1.432, 12.227], [5.292, 5.45, 6.008], [2.692, 6.386, 6.358], [2.575, 0.766, 9.571], [8.342, 5.941, 8.967], [5.723, 6.321, 11.638], [9.756, 5.924, 9.869], [0.071, 2.704, 6.7], [8.96, 0.892, 5.723], [1.96, 4.402, 9.863], [2.891, 2.319, 15.03], [0.647, 5.282, 11.975], [0.478, 9.261, 11.107], [9.948, 10.167, 6.191], [8.339, 5.241, 7.526], [8.464, 3.611, 5.508], [7.566, 1.534, 9.062], [9.817, 10.123, 11.843], [6.749, 5.576, 17.091], [5.139, 2.342, 12.194], [4.161, 2.634, 6.693], [5.199, 0.071, 7.842], [8.218, 5.172, 5.908], [0.951, 0.298, 6.188], [2.693, 2.35, 6.021], [10.4, 7.28, 5.908], [2.547, 5.174, 7.452], [3.906, 0.121, 8.82], [0.033, 8.791, 9.679], [8.208, 7.57, 8.808], [5.4, 6.366, 7.374], [3.919, 6.022, 5.324], [6.625, 0.3, 8.549], [1.715, 1.569, 8.35], [3.039, 1.823, 10.717], [4.995, 1.237, 6.716], [9.597, 8.398, 8.539], [3.162, 4.442, 8.779], [3.12, 7.67, 7.252], [1.366, 6.71, 5.507], [7.145, 5.519, 11.511], [3.245, 1.128, 16.041], [1.701, 9.788, 24.671], [1.702, 6.291, 24.676], [10.409, 4.576, 19.061], [3.846, 4.582, 20.501], [1.699, 2.788, 24.672], [4.049, 0.261, 17.522], [10.487, 2.908, 21.041], [3.831, 0.975, 20.623], [1.913, 6.701, 17.712], [0.241, 7.971, 19.161], [10.49, 6.213, 21.008], [9.421, 3.867, 14.429], [4.106, 4.541, 22.662], [6.103, 2.742, 17.229], [9.355, 4.546, 22.661], [2.851, 8.039, 24.247], [2.535, 1.133, 18.875], [7.94, 6.394, 20.688], [9.359, 8.038, 22.662], [10.499, 1.12, 19.192], [2.848, 1.039, 24.244], [6.626, 1.041, 22.859], [8.996, 4.51, 20.618], [0.265, 9.789, 23.142], [5.516, 6.29, 23.146], [4.02, 8.178, 20.476], [9.084, 8.1, 20.515], [9.352, 1.045, 22.659], [1.381, 4.541, 22.857], [9.392, 9.793, 24.61], [9.39, 2.793, 24.612], [2.696, 2.752, 20.853], [9.394, 6.29, 24.618], [5.214, 6.278, 20.915], [4.231, 6.058, 16.308], [7.797, 1.369, 16.85], [6.439, 2.789, 19.386], [6.63, 4.542, 22.856], [8.899, 1.29, 15.136], [7.92, 2.717, 20.923], [2.626, 9.76, 20.739], [4.102, 1.04, 22.662], [6.953, 6.29, 24.675], [4.143, 9.791, 24.62], [4.786, 7.368, 18.628], [1.224, 2.785, 19.488], [8.097, 1.041, 24.244], [10.476, 9.796, 20.988], [4.143, 6.288, 24.615], [8.102, 8.04, 24.246], [1.386, 8.04, 22.856], [2.848, 4.538, 24.246], [6.949, 2.792, 24.673], [6.633, 8.039, 22.858], [5.512, 2.792, 23.146], [6.952, 9.789, 24.672], [8.958, 0.936, 20.546], [9.048, 6.342, 16.102], [5.514, 9.789, 23.147], [6.129, 0.332, 16.14], [5.146, 9.75, 21.009], [0.263, 2.791, 23.143], [5.04, 4.489, 18.823], [8.1, 4.541, 24.245], [1.377, 1.04, 22.855], [6.537, 6.211, 19.114], [0.265, 6.291, 23.146], [2.631, 6.501, 20.511], [1.182, 9.918, 19.243], [4.108, 8.046, 22.665], [4.139, 2.79, 24.614], [8.031, 7.624, 18.466], [3.876, 3.528, 15.484], [7.989, 9.705, 20.526], [7.103, 4.038, 12.149], [7.559, 4.461, 19.202], [7.818, 1.406, 18.829], [0.95, 9.532, 15.799], [2.336, 4.494, 19.092], [7.023, 8.455, 15.636], [1.118, 6.112, 19.374], [8.574, 8.22, 16.724], [5.308, 4.363, 16.482], [1.328, 2.763, 15.217], [2.23, 8.607, 15.75], [3.424, 7.553, 17.046], [8.282, 4.677, 15.79], [8.568, 10.001, 17.202], [4.724, 9.019, 16.389], [5.848, 9.485, 15.362], [10.262, 2.17, 14.31], [3.12, 9.122, 18.407], [10.234, 8.551, 15.736], [0.829, 0.093, 14.717], [5.473, 9.56, 13.961], [0.933, 10.136, 17.201], [5.081, 1.094, 19.006], [8.686, 3.3, 16.915], [5.175, 2.852, 20.988]]}, "structure_after_r2SCAN": {"cell_angstrom": [10.5, 10.5, 30.0], "elements": "O Si O Si O O O Si Si Si Si O O O O O O O Si O O O O O O O O Si Si O O O Si Si Si Si O O O O O Si O Si Si O O Si O O O Si Si Si O O Si O O O O O O O O O O Si Si O O Si O O O O Hf O Hf O Hf O O O O O O O Hf O O O O Hf O Hf Hf Hf Hf Hf O O O O O O O O Hf Hf O O O O O O O O Hf Hf O O Hf O Hf O O Hf O Hf O Hf O O Hf O Hf O Hf Hf O Hf O O O O O O O O P O O Ta Ta Ta O O Ta Ta O O P Ta O O O O O O O O", "tags": "1110001101110111100011001101110100101100111100011110000000010000010000011221121111111212211212212211222212111121112221121222222221121121221211221111111111111111111111111111", "positions_angstrom": [[6.331, 4.338, 14.914], [3.493, 2.438, 12.096], [6.603, 2.451, 10.022], [8.991, 2.382, 6.428], [5.299, 9.043, 7.327], [9.316, 6.219, 5.342], [2.864, 1.738, 13.412], [9.06, 1.042, 11.552], [4.609, 7.704, 7.91], [2.121, 5.035, 11.362], [6.568, 2.54, 11.644], [1.759, 10.184, 10.586], [9.418, 9.768, 7.689], [10.064, 2.057, 12.37], [7.222, 5.302, 9.887], [3.021, 6.414, 11.32], [4.395, 5.126, 9.592], [3.86, 3.095, 8.215], [1.38, 1.75, 6.786], [6.755, 5.609, 5.334], [2.976, 3.972, 12.221], [4.625, 7.685, 9.542], [10.026, 8.776, 5.34], [5.055, 3.831, 6.075], [8.492, 6.236, 12.075], [8.858, 1.164, 9.949], [8.08, 2.36, 7.781], [4.474, 6.426, 10.568], [10.029, 6.359, 11.442], [0.288, 7.786, 11.836], [10.437, 7.407, 7.539], [7.593, 1.379, 12.192], [5.292, 5.45, 6.008], [2.692, 6.386, 6.358], [2.568, 0.761, 9.562], [8.342, 5.941, 8.967], [5.713, 6.307, 11.636], [9.747, 5.919, 9.876], [0.071, 2.704, 6.7], [8.96, 0.892, 5.723], [1.956, 4.408, 9.858], [2.688, 2.324, 14.913], [0.642, 5.287, 11.976], [0.466, 9.261, 11.097], [9.948, 10.167, 6.191], [8.339, 5.241, 7.526], [8.464, 3.611, 5.508], [7.539, 1.546, 9.051], [9.79, 10.125, 11.803], [6.45, 5.629, 16.992], [5.095, 2.315, 12.215], [4.161, 2.634, 6.693], [5.199, 0.071, 7.842], [8.218, 5.172, 5.908], [0.951, 0.298, 6.188], [2.693, 2.35, 6.021], [10.4, 7.28, 5.908], [2.547, 5.174, 7.452], [3.906, 0.121, 8.82], [0.061, 8.76, 9.666], [8.208, 7.57, 8.808], [5.4, 6.366, 7.374], [3.919, 6.022, 5.324], [6.625, 0.3, 8.549], [1.715, 1.569, 8.35], [3.031, 1.841, 10.678], [4.995, 1.237, 6.716], [9.597, 8.398, 8.539], [3.162, 4.442, 8.779], [3.12, 7.67, 7.252], [1.366, 6.71, 5.507], [7.129, 5.497, 11.498], [2.99, 1.152, 15.957], [1.253, 9.839, 24.558], [1.254, 6.341, 24.562], [10.027, 4.632, 18.943], [3.468, 4.63, 20.379], [1.251, 2.839, 24.559], [3.731, 0.262, 17.447], [10.074, 2.951, 20.915], [3.44, 1.025, 20.505], [1.556, 6.732, 17.582], [-0.168, 8.022, 18.995], [10.089, 6.278, 20.881], [9.221, 3.902, 14.399], [3.658, 4.591, 22.549], [5.807, 2.792, 17.117], [8.907, 4.597, 22.548], [2.404, 8.09, 24.134], [2.189, 1.158, 18.76], [7.535, 6.442, 20.595], [8.911, 8.089, 22.549], [10.14, 1.158, 19.08], [2.4, 1.09, 24.131], [6.178, 1.092, 22.745], [8.608, 4.56, 20.502], [-0.182, 9.839, 23.029], [5.068, 6.341, 23.033], [3.611, 8.229, 20.359], [8.675, 8.155, 20.389], [8.904, 1.096, 22.546], [0.933, 4.591, 22.744], [8.944, 9.843, 24.497], [8.942, 2.844, 24.498], [2.284, 2.789, 20.744], [8.946, 6.341, 24.504], [4.801, 6.317, 20.807], [3.911, 6.078, 16.186], [7.5, 1.415, 16.765], [6.065, 2.828, 19.287], [6.182, 4.592, 22.743], [8.68, 1.347, 15.107], [7.511, 2.759, 20.821], [2.217, 9.808, 20.625], [3.654, 1.091, 22.548], [6.505, 6.341, 24.562], [3.695, 9.842, 24.506], [4.412, 7.375, 18.511], [0.842, 2.831, 19.38], [7.649, 1.092, 24.13], [10.067, 9.829, 20.86], [3.695, 6.338, 24.502], [7.654, 8.09, 24.133], [0.938, 8.09, 22.743], [2.4, 4.589, 24.133], [6.502, 2.843, 24.56], [6.185, 8.089, 22.744], [5.064, 2.842, 23.032], [6.504, 9.84, 24.559], [8.578, 0.981, 20.432], [8.818, 6.375, 16.13], [5.066, 9.84, 23.034], [5.835, 0.334, 16.138], [4.729, 9.796, 20.891], [-0.185, 2.841, 23.03], [4.676, 4.513, 18.707], [7.652, 4.592, 24.132], [0.929, 1.09, 22.742], [6.172, 6.253, 19.008], [-0.183, 6.342, 23.033], [2.226, 6.573, 20.376], [0.806, 9.959, 19.123], [3.66, 8.097, 22.552], [3.692, 2.84, 24.501], [7.655, 7.686, 18.392], [3.674, 3.542, 15.317], [7.585, 9.764, 20.42], [7.072, 4.009, 12.119], [7.179, 4.505, 19.105], [7.47, 1.454, 18.727], [0.66, 9.569, 15.683], [1.953, 4.544, 19.0], [6.746, 8.48, 15.589], [0.728, 6.167, 19.241], [8.301, 8.267, 16.669], [5.059, 4.41, 16.336], [1.142, 2.808, 15.117], [1.93, 8.647, 15.628], [3.095, 7.556, 16.942], [8.06, 4.724, 15.725], [8.284, 10.042, 17.14], [4.416, 9.019, 16.283], [5.571, 9.51, 15.313], [10.064, 2.191, 14.26], [2.779, 9.128, 18.323], [9.929, 8.615, 15.603], [0.574, 0.145, 14.606], [5.256, 9.645, 13.904], [0.646, 10.189, 17.078], [4.74, 1.126, 18.914], [8.393, 3.353, 16.869], [4.763, 2.905, 20.872]]}, "run_times": ["melt and quench of 2 cells with the learned potential PET-MAD, 64 runs (172 atoms): 3,131 to 8,071 s each on 4 vCPUs (AMD EPYC).", "r²SCAN relaxation, 128 runs (172 atoms): 114 to 1,486 s each on 16 vCPUs (AMD EPYC, Intel Xeon).", "HSE06 single point, 4 runs (172 atoms): 612 to 1,026 s each on 16 vCPUs (AMD EPYC, Intel Xeon)."]}